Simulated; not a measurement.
{"formula": "WRu3", "space_group": "I4/mmm", "property": "optical response and colour of a metal", "method": {"name": "r²SCAN", "program": "dft", "known_error": "In our tests on 21 metals, its reflectance near 633 nm missed the measured one by 4 percentage points in the median, but by 19 to 28 in copper, TiN and AuAl₂, and in an earlier test by 38 in VN."}, "notes": ["The spectrum is that of independent particles, without local fields or spin–orbit coupling. The free electrons' damping isn't calculated, but taken as 0.1 eV. The transitions between bands are smeared by 0.1 eV, and their lifetimes, which would smooth peaks and dips, are left out.", "A reflectance is a flat surface's at normal incidence, and the colour is that of its mirror reflection in daylight. They and ε are means over polarisations. The film is free-standing and has that mean ε, and the sunlight is AM1.5G. The sphere is far smaller than the wavelength, and a value for a range is a mean over photon energy. The dip is the lowest clear local minimum from 390 to 750 nm, and its place is only rough.", "The lowest plasmon is taken as the first energy at which ε₁ rises through zero with an ε₂ under 2, or under 5 if that zero is sharp. The strongest peak of energy loss can lie far higher. Over 8 eV ε₁ often grazes zero, so the plasmon can be many eV wide, and another zero could have counted. Its energy hasn't been tested against measurement."], "caution": "The crystal's structure or ground state is in some doubt; see the notes after the results.", "values": {"unscreened_plasma_energy_of_free_electrons_eV": 6.71, "least_unscreened_plasma_energy_over_polarisations_eV": 6.52, "polarisation_of_plasmon_and_onset": "none, as they are those of the mean ε", "lowest_plasmon_eV": 10.27, "interband_onset_eV": null, "reflectance_percent": {"450 nm": 64, "550 nm": 68, "633 nm": 70, "650 nm": 70}, "permittivity_at_633_nm": {"ε1": -12, "ε2": 41}, "dip_in_reflectance": {"wavelength_nm": 450, "reflectance_percent": 64}, "interband_ε2": {"0.5 eV": 126, "0.75 eV": 94, "1 eV": 58, "1.25 eV": 50, "1.5 eV": 49, "2 eV": 39, "3 eV": 30, "5 eV": 11}, "plasmonic_quality_−ε1/ε2_at_633_nm": 0.29, "colour_CIELAB": {"L*": 86, "a*": 0, "b*": 3, "C*": 3}, "sunlight_absorbed_by_an_opaque_piece_percent": 28, "daylight_through_a_10_nm_film_percent": 10, "width_of_hyperbolic_range_eV": 0.0, "absorption_of_a_small_sphere_in_water_um2_per_um3": {"400 to 700 nm": 7.8, "700 to 1350 nm": 2.5}, "mean_interband_ε2_from_800_to_2500_nm": 70}, "structure": {"cell": {"a": 3.829, "c": 15.378}, "sites": [["W", "4e", 0, 0, 0.1238], ["Ru", "4c", 0, 0.5, 0], ["Ru", "4d", 0, 0.5, 0.25], ["Ru", "4e", 0, 0, 0.374]], "relaxed_in": "r²SCAN", "starting_structure": "a calculated one from the Alexandria database"}, "ground_state": {"method": "r²SCAN", "program": "dft", "energy_above_hull_meV_per_atom": 59, "magnetic_order": "none"}, "notes_on_the_results": {"notes": ["The free electrons' plasma energy is 6.71 eV (6.8 across c and 6.5 along c). With the transitions between bands, the lowest plasmon lies at 10.27 eV, where the mean ε₁ rises through zero and ε₂, with the free electrons' part, is 1.5.", "The mean ε₂ of the transitions between bands is already over 1 at 0.3 eV, the lowest energy that is looked at, so no onset is given. A clear window, in which it stays under 1 just above the plasmon, is looked for only where the plasmon lies under 5 eV.", "At 633 nm, depending on the polarisation, it reflects 71% across c and 67% along c, a contrast of 4 points.", "The absorption of a small sphere of it in water has no strong, clear peak between 0.5 and 5 eV, but rises to 30 μm² per μm³ by 5 eV. The sphere's plasmon needs ε₁ near −3.5 and a small ε₂.", "The remaining notes are on the crystal's structure and ground state.", "The crystal lies 59 meV per atom above another structure of this formula, one from the Materials Project in space group P6_3/mmc."]}, "run_times": {"this_property": ["r²SCAN single point with independent-particle optics (8 atoms, 512 k-points, 140 bands, k·p interpolation between the k-points): 1.7 min on 4 vCPUs (AMD EPYC)."]}}